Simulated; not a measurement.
{"property": "core-level binding energies and their shifts (XPS)", "surface": "bare C54-TiSi₂(001)", "species": "Ti(OiPr)4 (tetraisopropoxotitanium), adsorbed whole. 2 of its O are each bonded to 1 Ti of the surface; its Ti is bonded to 2 Si of the surface; 2 of its H are each bonded to 1 Ti of the surface; 2 of its C are each bonded to 1 Ti of the surface.", "structure_from": "r²SCAN+rVV10 in our DFT code relaxed it, after a search with a learned potential. It's the lowest structure found in which the adsorbate stays whole, and its reactions, which may lead lower, weren't searched for. In that functional it lies at -3.88 eV from the clean slab and the free adsorbate.", "series": ["Core levels after adsorption of compounds of Ti on bare C54-TiSi₂(001), changing the ligands"], "slab": "The slab was cut from the bulk crystal, with 4 atomic layers. The lowest 2 are held at the bulk's places. Here its cell has 33 Ti, 64 Si, 12 C, 4 O and 28 H in all, on 1.57 nm², which makes 0.64 of the added species per nm². This four-layer slab takes a slight (2×1) distortion, which is calculated and not a measured one. The clean face is metastable, as a rearranged form of a slab of 96 atoms lies about 1.1 eV lower in r²SCAN+rVV10.", "definition": "A binding energy is the energy that takes one electron out of that atom's core shell, with the other electrons relaxed and the nuclei held, as in the main line of an X-ray photoelectron spectrum (XPS). It counts from the Fermi level. For a shift from a gas, the clean face's work function is added. A shift is this line less the other, so that a positive one is a higher binding energy. Its initial-state part is the change in the depth of the shell's Kohn–Sham level without a hole, and its final-state part is the rest, which is negative where the hole is better screened. Satellites, multiplets and vibrations are left out.", "method": "Plane-wave PAW DFT in VASP 6.6.1, in r²SCAN, RPBE and PBEsol, all on that one structure, with a cutoff of 450 eV, real-space projectors, Gaussian smearing of 0.15 eV, a Γ-centred 3×3 mesh, and the Coulomb kernel cut off across the vacuum. The PAW files are Ti_sv, Si_GW, C, O and H. Each energy is the difference of two self-consistent total energies, with and without the hole (ΔSCF). The hole is spherical and has no spin, and the rest of the core is frozen. The runs have no spin. The electron goes to the Fermi level. Our own classical correction, for a charge and its mirror image with the calculated dipole, takes out the repulsion of the hole's periodic images. Charges are Bader's, from critic2, and count the hole's own. They're only a rough guide to a shift, since a hole makes its atom's basin swell, and the border between two atoms of one element moves easily. So a species' gain of Bader electrons overstates what the hole draws from the slab, most of all where its atom is bonded to the surface. A bond here is a distance within about 0.4 Å of the sum of two covalent radii.", "scale": "The calculation gives only differences, so each functional is made to match one measured line of each element, which no shift depends on: Ti 2p3/2 at 453.8 eV from the Fermi level in titanium (as given by the X-Ray Data Booklet); O 1s at 539.9 eV in H2O gas (as given by Ozaki et al., 2016); C 1s at 290.84 eV in CH4 gas (as given by Wang and Chong, 2025); Si 2p3/2 at 107.1 eV in SiH4 gas (our estimate from the 107.3 eV that Ozaki et al., 2016 give for Si 2p, which we take for the doublet's centre).", "known_errors": "Our lab check was on faces of metals, clean and with atoms or small molecules. r²SCAN missed 19 measured shifts of the substrate's own top atoms by 0.07 eV on average, or 20% of their mean size (RPBE by 0.06 eV and PBEsol by 0.06 eV), and by 0.1 at most, and had the right sign in 15 of the 15 of 0.2 eV or more. It missed 34 binding energies by 0.20 eV on average, or 0.05% (RPBE by 0.26 eV and PBEsol by 0.27 eV), and by 0.7 at most. In a change of those from one species or surface to another it missed by 0.29 eV, or 23% of the changes' mean size. That met our own marks. It had no case like this one, with such a species on this sort of substrate, so these values' errors may be larger. A transition metal's own line in a compound is less sure: r²SCAN missed 6 measured shifts of Ti, Cr, Fe and Co between gases by 0.45 eV on average, or 18% (HSE06 by 0.30 eV). The scale of Ti is set in a metallic crystal, and carries over to other materials less well. On such scales r²SCAN's binding energies of gases were off from measurements by -0.1 to +0.1 eV for Sn, -1.2 to -0.3 eV for Ti, -1.1 to -0.3 eV for Cr, +0.3 to +0.4 eV for Fe and +0.2 to +0.9 eV for Co (at most 0.3%), and no other element was tested. A distance between such a line and another element's has that error too, and shifts between like compounds should be surer. On the molecules by which we chose the PAW files, r²SCAN's shifts differed on average from those of all-electron PySCF, whose whole core relaxes, by 0.09 eV for Ti (3%; 3 molecules; 0.10 eV in the final-state part alone), 0.03 eV for O (2%; 8 molecules; 0.05 eV in the final-state part alone), 0.05 eV for C (1%; 10 molecules; 0.03 eV in the final-state part alone) and 0.18 eV for Si (7%; 6 molecules; 0.11 eV in the final-state part alone). In tests on Al, Cu or Ru, a line moved by 0.02 eV on average and 0.07 at most with the holes twice as far apart, at the same coverage (6 holes, in PBEsol); by 0.01 eV on average and 0.02 at most with a finer k-mesh (6 holes, in PBEsol); by 0.04 eV on average and 0.14 at most with a cutoff of 600 eV and exact projectors (6 holes, in r²SCAN). At the top of a tall species the holes' distance moved one by 0.11 eV. No thicker slab of a metal was tested. No shift of a surface species from a free molecule was checked against measurements, and such a one also has the error of the face's vacuum level. The lines are for this coverage, and include the field of the species in the other cells. In three PBEsol tests outside metals, a quarter of the coverage moved a line by 0.14 to 0.37 eV, or 14 to 27% of the species' change to the vacuum level. A line also depends on its structure: bonds 0.02 Å shorter moved one molecule's Hf 4f by 0.22 eV.", "substrate": {"about": "Its own lines are of a hole in a supercell of 108 atoms of the bulk crystal, at the slab's calculated lattice. The scales' crystals have lattices of their own, so even a pure metal's line can differ a little from the one that sets its scale.", "binding_energy_eV": {"Ti 2p3/2": {"r²SCAN": 453.35, "RPBE": 453.39, "PBEsol": 453.36}, "Si 2p3/2": {"r²SCAN": 98.97, "RPBE": 99.08, "PBEsol": 99.16}}, "clean_face's_work_function_eV": {"r²SCAN": 3.76, "RPBE": 3.66, "PBEsol": 3.84}, "work_function_with_the_species_in_r²SCAN_eV": 3.34}, "lines": [{"line": "Ti 2p3/2", "atom": "Ti1", "which_is": "Ti in Ti(OiPr)4, bonded to 4 O, and to 2 Si of the surface", "atoms_like_it_with_itself": 1, "bond_lengths_ang": {"O": [1.85, 1.85, 2.11, 2.11], "surface Si": [2.67, 2.67]}, "height_over_the_clean_face's_outermost_heavy_atom_ang": 2.2, "doubt": "So cases with and without spin compare poorly.", "binding_energy_eV": {"RPBE": 455.24, "PBEsol": 455.23}, "shifts": [{"from": "the substrate's own line", "eV": {"RPBE": 1.85, "PBEsol": 1.87}, "initial-state_part_in_r²SCAN_eV": 2.18, "final-state_part_in_r²SCAN_eV": -0.25}, {"from": "free Ti(OiPr)4's Ti bonded to 4 O", "eV": {"RPBE": -3.1, "PBEsol": -2.91}, "initial-state_part_in_r²SCAN_eV": 0.31, "final-state_part_in_r²SCAN_eV": -3.56}], "in_r²SCAN": {"bader_charge_without_and_with_the_hole_e": [1.98, 1.61], "species'_gain_of_bader_electrons_with_the_hole": 1.18, "correction_for_the_hole's_images_already_included_eV": 0.0}}, {"line": "O 1s", "atom": "O2", "which_is": "O in Ti(OiPr)4, bonded to C and Ti, and to Ti of the surface", "atoms_like_it_with_itself": 2, "bond_lengths_ang": {"C": [1.45], "Ti": [2.11], "surface Ti": [1.95]}, "height_over_the_clean_face's_outermost_heavy_atom_ang": 2.1, "binding_energy_eV": {"r²SCAN": 531.32, "RPBE": 531.25, "PBEsol": 531.45}, "shifts": [{"from": "free Ti(OiPr)4's O bonded to C and Ti", "eV": {"r²SCAN": -1.24, "RPBE": -1.26, "PBEsol": -1.14}, "initial-state_part_in_r²SCAN_eV": 0.88, "final-state_part_in_r²SCAN_eV": -2.12}], "in_r²SCAN": {"bader_charge_without_and_with_the_hole_e": [-1.21, -0.75], "species'_gain_of_bader_electrons_with_the_hole": 0.58, "correction_for_the_hole's_images_already_included_eV": -0.01}}, {"line": "C 1s", "atom": "C3", "which_is": "C in Ti(OiPr)4, bonded to 3 H and C, and to Ti of the surface", "atoms_like_it_with_itself": 2, "bond_lengths_ang": {"H": [1.09, 1.1, 1.11], "C": [1.54], "surface Ti": [2.73]}, "height_over_the_clean_face's_outermost_heavy_atom_ang": 2.7, "binding_energy_eV": {"r²SCAN": 285.07, "RPBE": 285.03, "PBEsol": 285.03}, "shifts": [{"from": "free Ti(OiPr)4's C bonded to 3 H and C", "eV": {"r²SCAN": -1.32, "RPBE": -1.4, "PBEsol": -1.29}, "initial-state_part_in_r²SCAN_eV": 1.0, "final-state_part_in_r²SCAN_eV": -2.32}], "in_r²SCAN": {"bader_charge_without_and_with_the_hole_e": [-0.06, -1.11], "species'_gain_of_bader_electrons_with_the_hole": 0.47, "correction_for_the_hole's_images_already_included_eV": -0.02}}, {"line": "O 1s", "atom": "O4", "which_is": "O in Ti(OiPr)4, bonded to C and Ti", "atoms_like_it_with_itself": 2, "bond_lengths_ang": {"C": [1.4], "Ti": [1.85]}, "height_over_the_clean_face's_outermost_heavy_atom_ang": 3.3, "binding_energy_eV": {"r²SCAN": 530.82, "RPBE": 530.76, "PBEsol": 530.95}, "shifts": [{"from": "free Ti(OiPr)4's O bonded to C and Ti", "eV": {"r²SCAN": -1.74, "RPBE": -1.75, "PBEsol": -1.64}, "initial-state_part_in_r²SCAN_eV": 0.22, "final-state_part_in_r²SCAN_eV": -1.96}], "in_r²SCAN": {"bader_charge_without_and_with_the_hole_e": [-1.17, -0.72], "species'_gain_of_bader_electrons_with_the_hole": 0.65, "correction_for_the_hole's_images_already_included_eV": -0.03}}, {"line": "C 1s", "atom": "C5", "which_is": "C in Ti(OiPr)4, bonded to H, O and 2 C", "atoms_like_it_with_itself": 4, "bond_lengths_ang": {"H": [1.1], "O": [1.45], "C": [1.51, 1.52]}, "height_over_the_clean_face's_outermost_heavy_atom_ang": 3.0, "binding_energy_eV": {"r²SCAN": 286.43, "RPBE": 286.36, "PBEsol": 286.41}, "shifts": [{"from": "free Ti(OiPr)4's C bonded to H, O and 2 C", "eV": {"r²SCAN": -1.56, "RPBE": -1.61, "PBEsol": -1.52}, "initial-state_part_in_r²SCAN_eV": 0.42, "final-state_part_in_r²SCAN_eV": -1.98}], "in_r²SCAN": {"bader_charge_without_and_with_the_hole_e": [0.5, -0.6], "species'_gain_of_bader_electrons_with_the_hole": 0.56, "range_of_the_like_atoms'_initial-state_shifts_from_this_one_eV": [0.0, 0.06], "correction_for_the_hole's_images_already_included_eV": -0.03}}, {"line": "C 1s", "atom": "C6", "which_is": "C in Ti(OiPr)4, bonded to 3 H and C", "atoms_like_it_with_itself": 6, "bond_lengths_ang": {"H": [1.09, 1.09, 1.09], "C": [1.51]}, "height_over_the_clean_face's_outermost_heavy_atom_ang": 4.2, "doubt": "With a hole in every cell the work function is under 2 eV, so the species probably draws too many electrons. In one such test, putting the holes twice as far apart cut those by 30%, and the line by 0.11 eV. The hole draws much of an electron from the slab, although it lies over 4 Å above the surface. That state may be weak in a spectrum, whose main line would then lie higher.", "binding_energy_eV": {"r²SCAN": 285.33, "RPBE": 285.34, "PBEsol": 285.29}, "shifts": [{"from": "free Ti(OiPr)4's C bonded to 3 H and C", "eV": {"r²SCAN": -1.06, "RPBE": -1.09, "PBEsol": -1.03}, "initial-state_part_in_r²SCAN_eV": 0.38, "final-state_part_in_r²SCAN_eV": -1.44}], "in_r²SCAN": {"bader_charge_without_and_with_the_hole_e": [0.05, -1.09], "species'_gain_of_bader_electrons_with_the_hole": 0.49, "range_of_the_like_atoms'_initial-state_shifts_from_this_one_eV": [-0.03, 0.07], "correction_for_the_hole's_images_already_included_eV": -0.1}}, {"line": "Ti 2p3/2", "atom": "Ti7", "which_is": "surface Ti bonded to H and 8 Si, and to C of the species", "atoms_like_it_with_itself": 2, "bond_lengths_ang": {"H": [2.15], "Si": "2.55 to 2.86", "species C": [2.73]}, "height_over_the_clean_face's_outermost_heavy_atom_ang": 0.0, "binding_energy_eV": {"r²SCAN": 453.79, "RPBE": 453.8, "PBEsol": 453.78}, "shifts": [{"from": "the substrate's own line", "eV": {"r²SCAN": 0.44, "RPBE": 0.41, "PBEsol": 0.42}, "initial-state_part_in_r²SCAN_eV": 0.82, "final-state_part_in_r²SCAN_eV": -0.38}], "in_r²SCAN": {"bader_charge_without_and_with_the_hole_e": [1.24, 0.84], "correction_for_the_hole's_images_already_included_eV": 0.0}}, {"line": "Si 2p3/2", "atom": "Si8", "which_is": "surface Si bonded to 4 Ti and Si, and to Ti of the species", "atoms_like_it_with_itself": 2, "bond_lengths_ang": {"Ti": [2.53, 2.7, 2.76, 2.79], "Si": [2.53], "species Ti": [2.67]}, "height_over_the_clean_face's_outermost_heavy_atom_ang": 0.0, "binding_energy_eV": {"r²SCAN": 98.89, "RPBE": 99.01, "PBEsol": 99.13}, "shifts": [{"from": "the substrate's own line", "eV": {"r²SCAN": -0.08, "RPBE": -0.07, "PBEsol": -0.03}, "initial-state_part_in_r²SCAN_eV": 0.03, "final-state_part_in_r²SCAN_eV": -0.11}], "in_r²SCAN": {"bader_charge_without_and_with_the_hole_e": [-0.7, -1.13], "correction_for_the_hole's_images_already_included_eV": 0.0}}, {"line": "Ti 2p3/2", "atom": "Ti9", "which_is": "surface Ti bonded to 8 Si, and to O of the species", "atoms_like_it_with_itself": 2, "bond_lengths_ang": {"Si": "2.63 to 2.94", "species O": [1.95]}, "height_over_the_clean_face's_outermost_heavy_atom_ang": 0.1, "binding_energy_eV": {"r²SCAN": 454.25, "RPBE": 454.22, "PBEsol": 454.19}, "shifts": [{"from": "the substrate's own line", "eV": {"r²SCAN": 0.9, "RPBE": 0.83, "PBEsol": 0.83}, "initial-state_part_in_r²SCAN_eV": 1.18, "final-state_part_in_r²SCAN_eV": -0.28}], "in_r²SCAN": {"bader_charge_without_and_with_the_hole_e": [1.44, 1.03], "correction_for_the_hole's_images_already_included_eV": 0.0}}], "agreement_of_the_functionals": {"shifts_whose_sign_they_agree_on": 9, "shifts_whose_sign_they_disagree_on": 0, "other_shifts_within_0.1_eV_of_zero_in_one_or_more": 1, "their_mean_span": "0.11 eV, or 8% of the shifts' mean size"}, "clean_face's_top_atoms'_binding_energies_in_r²SCAN_eV": ["Si bonded to 2 Si and 4 Ti, 0.1 Å deep: 99.04", "Ti bonded to 8 Si, 0.1 Å deep: 453.74", "Ti bonded to 10 Si, 2.2 Å deep: 453.35", "Ti bonded to 10 Si, 2.1 Å deep: 453.68", "Si bonded to 2 Si and 5 Ti, 2.2 Å deep: 99.11"], "structure": {"about": "In Å, with z along the outward normal. The atoms with lines are numbered, and the rest of the species and the slab's nearest atoms follow.", "cell_ang": [[12.547, 0.0, 0.0], [-1.763, 12.492, 0.0], [0.0, 0.0, 22.0]], "atoms": ["Ti1 0.00 0.00 0.00", "O2 -0.64 -2.01 -0.16", "C3 -3.79 0.72 0.45", "O4 -1.45 0.49 1.04", "C5 1.21 2.93 0.80", "C6 -0.27 -3.08 1.98", "Ti7 4.13 -0.79 -2.26", "Si8 1.37 -0.34 -2.26", "Ti9 0.50 2.28 -2.09", "C 3.79 -0.72 0.45", "C 2.57 -1.34 1.14", "C 2.89 -1.61 2.60", "O 1.45 -0.49 1.04", "H 3.42 -0.07 -0.37", "H 4.36 -0.06 1.11", "H 4.48 -1.51 0.10", "H 2.33 -2.28 0.63", "H 3.10 -0.67 3.12", "H 2.05 -2.09 3.11", "H 3.76 -2.26 2.69", "C 0.27 3.09 1.98", "C 2.59 2.49 1.23", "O 0.64 2.01 -0.16", "H -0.71 3.45 1.65", "H 0.14 2.13 2.49", "H 0.68 3.81 2.68", "H 1.29 3.89 0.28", "H 3.24 2.34 0.37", "H 3.04 3.26 1.86", "H 2.54 1.56 1.80", "C -2.89 1.61 2.60", "C -2.57 1.34 1.14", "H -3.76 2.26 2.68", "H -3.10 0.67 3.12", "H -2.05 2.10 3.10", "H -2.33 2.28 0.63", "H -4.36 0.06 1.11", "H -3.42 0.07 -0.37", "H -4.48 1.51 0.10", "C -2.59 -2.49 1.23", "C -1.21 -2.93 0.80", "H -3.04 -3.26 1.86", "H -3.24 -2.34 0.36", "H -2.54 -1.56 1.79", "H -1.29 -3.89 0.28", "H -0.69 -3.80 2.69", "H 0.70 -3.44 1.65", "H -0.15 -2.13 2.49", "Ti -0.50 -2.28 -2.09", "Ti -4.12 0.79 -2.26", "Ti 1.79 -1.57 -4.44", "Si 0.93 1.02 -4.36", "Si 4.51 -2.14 -4.40", "Si 3.58 0.49 -4.45", "Si 3.25 1.65 -2.39", "Si -0.36 4.78 -2.31", "Si -3.25 -1.65 -2.39", "Si -1.37 0.34 -2.26", "Si 0.00 3.60 -4.41", "Si 2.35 -2.88 -2.34", "Si 6.76 -1.54 -2.32", "Si 4.95 -3.52 -2.23", "Si 5.78 1.54 -2.32", "Si 2.22 4.64 -2.34", "Si -2.22 -4.64 -2.34", "Si -2.35 2.88 -2.34", "Ti 6.27 0.00 -4.36", "Si -4.95 3.51 -2.23", "Si -0.93 -1.02 -4.36", "Si 0.36 -4.78 -2.31", "Ti 2.71 3.13 -4.38", "Ti -1.79 1.56 -4.44"]}, "run_times": ["the ground state of a slab in VASP, in PBEsol and then RPBE and then r²SCAN (141 atoms): 3,833 s on 16 vCPUs (AMD EPYC).", "a core hole of a slab in VASP, in PBEsol and then RPBE and then r²SCAN, 9 runs (141 atoms): 3,253 to 6,976 s each on 16 vCPUs (AMD EPYC, Intel Xeon)."]}